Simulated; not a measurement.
{"material": "amorphous SiO₂/largely crystalline HfO₂ with an oxide layer of 50% Lu and 50% Mo", "family": "dipole layers between amorphous silica and largely crystalline hafnia", "design": {"dopant": "Lu", "codopant": "Mo", "share": 50}, "added_cations_1e14_per_cm2": {"Lu": 3.63, "Mo": 3.63}, "method": "Learned potentials made this structure. NEP89 quenched the two films, and PET-MAD relaxed them, and then, with every mass set to 25 u, melted the middle of the stack at 5000 K, held it at 3200 K for 4.5 ps, cooled it to 1400 K in 9 ps and then to 100 K, and relaxed it. r²SCAN at 500 eV (PAW, Γ point, dipole correction) then relaxed it for up to 12 steps, towards 0.12 eV/Å. Atoms tagged 0 stayed where the potentials put them, and those tagged 2 moved as one body. The undoped stacks' and crystalline oxides' values were calculated beforehand in the DFT code, with the same PAW files. A threshold shift is the vacuum step of a blank, which is the same stack with a layer of HfO₂, less this stack's.", "check_against_measurements": "This method missed its check: for six elements, differences between mean shifts were 0.32 V off, where 0.25 was allowed and predicting no change gives 0.44. That supports a large change's direction, and not its size. The other quantities are unchecked. No measured shift was compared for Lu. No measured shift was compared for Mo.", "limits": "There is no silicon channel, gate metal or fixed charge, and the layer was put at the interface by hand. The potentials have no explicit long-range electrostatics. PET-MAD's energies favour large dipoles more than r²SCAN's do, so it probably exaggerates differences between layers. The slab's free faces can set its gap. The melt's height is fixed by an assumed volume for each oxide, which the added thickness mostly repeats.", "note": "This is one small glass. Its step scatters from glass to glass by 0.6 to 1.2 V, depending on the layer, so only the mean of many is a prediction. A state's shares are as the DFT code divides it among the atoms, and another division would give other shares.", "zero_of_the_shifts": "The blank only adds HfO₂ to HfO₂, which should shift nothing, yet its vacuum step lies 0.26 ± 0.05 V from that of the stack with no layer, for an unknown cause. So the zero of these shifts is unsure by about that much, and those from the blank were mostly more negative than the measured ones. This layer's mean shift is negative from the blank and positive from the stack with no layer, so the calculation doesn't show which way it moves a threshold.", "threshold_shift_of_all_cells_V": {"mean": -0.122, "standard_error": 0.081, "cells": 127, "mean_from_the_stack_with_no_layer": 0.147}, "r2SCAN": {"vacuum_step_hafnia_less_silica_eV": -2.2, "slab_gap_eV": 3.018, "highest_filled_state_shares": {"O": 0.91, "Si": 0.02, "Hf": 0.0, "Mo": 0.0, "Lu": 0.06}, "lowest_empty_state_shares": {"O": 0.41, "Si": 0.0, "Hf": 0.03, "Mo": 0.54, "Lu": 0.02}, "threshold_shift_V": 1.653, "largest_force_left_eV_per_angstrom": 0.106, "dopants": {"Lu": {"effective_coordination_number": 5.21, "oxygen_bond_angstrom": 2.191, "share_of_its_oxygens_on_Si": 0.26, "share_of_its_oxygens_on_Hf": 0.47}, "Mo": {"effective_coordination_number": 3.75, "oxygen_bond_angstrom": 1.767, "share_of_its_oxygens_on_Si": 0.19, "share_of_its_oxygens_on_Hf": 0.19}}, "Si_O_Si_bridges": 43, "oxygens_on_one_Si": 10, "O_O_bonds": 0}, "structure_from_the_learned_potentials": {"cell_angstrom": [10.5, 10.5, 30.0], "elements": "O O Si Si O O O O O Si O O O Si Si Si O O Si O Si O O Si O Si O Si O O O O O O O Si Si O Si O Si Si Si O O O Si Si O Si O O O O Si O O Si O O O O O O Si O O O O O Si O Hf O O O O Hf Hf Hf O O O O O Hf O Hf O Hf O O O O Hf Hf O O Hf O O O Hf Hf Hf O O O O Hf O O Hf O O Hf Hf O O O O O O O O Hf O Hf O O O O Hf O O O Hf Hf O Hf O O Hf O O O Mo Mo O O O O Mo Mo Lu O O Lu O O O O O O O O O Lu O Lu", "tags": "01011100010100111110101100111011011000000010000101000001101110110101001122121222111121212111222212121112122211222112112212211112111212212221121211111111111111111111111111", "positions_angstrom": [[4.548, 9.423, 6.309], [9.841, 3.454, 9.39], [1.286, 8.733, 8.918], [0.33, 2.235, 9.862], [3.199, 3.127, 15.214], [4.558, 9.674, 9.389], [8.358, 1.677, 8.479], [8.595, 7.397, 7.772], [8.01, 4.345, 7.584], [4.598, 7.946, 9.61], [7.079, 8.586, 5.819], [10.051, 1.025, 10.651], [4.397, 6.359, 8.696], [4.321, 5.8, 7.199], [7.249, 6.985, 11.129], [2.563, 2.14, 11.811], [9.182, 9.05, 9.911], [5.306, 4.42, 13.965], [7.948, 7.142, 15.575], [0.946, 1.65, 8.461], [9.354, 7.562, 9.209], [2.76, 8.645, 8.23], [5.908, 1.308, 9.696], [3.72, 4.014, 13.972], [8.089, 6.135, 5.593], [7.242, 4.876, 6.24], [7.617, 8.132, 12.213], [4.333, 0.884, 9.493], [3.466, 3.306, 12.518], [6.336, 0.711, 5.337], [6.083, 7.618, 10.185], [9.689, 4.04, 17.359], [6.229, 2.314, 7.376], [2.093, 5.626, 11.557], [1.071, 6.241, 17.011], [0.662, 1.818, 6.85], [0.393, 9.435, 6.243], [3.767, 2.085, 8.311], [6.037, 2.273, 5.779], [2.039, 2.406, 6.274], [8.977, 3.139, 8.048], [6.831, 1.205, 8.377], [10.182, 9.934, 10.87], [0.237, 0.528, 5.944], [6.647, 10.227, 7.756], [4.456, 2.57, 5.638], [3.451, 2.866, 6.893], [8.484, 9.059, 13.198], [1.895, 8.942, 5.801], [10.079, 5.621, 17.192], [9.952, 2.892, 6.765], [6.951, 3.549, 5.267], [3.434, 4.455, 7.176], [9.718, 8.455, 5.65], [8.378, 7.651, 6.185], [3.458, 1.219, 10.79], [1.464, 2.834, 10.816], [3.227, 8.516, 6.656], [9.836, 9.53, 12.42], [9.176, 6.138, 15.942], [1.806, 1.376, 13.0], [3.613, 6.975, 6.329], [4.8, 6.805, 12.984], [2.908, 5.462, 14.058], [6.135, 9.835, 6.258], [8.543, 6.589, 10.224], [0.512, 7.299, 9.094], [8.633, 8.31, 14.636], [0.296, 9.447, 7.856], [5.799, 5.492, 6.633], [6.004, 5.772, 13.419], [1.194, 9.514, 10.338], [1.561, 0.131, 23.203], [5.396, 8.885, 22.724], [9.39, 3.77, 20.309], [0.193, 0.134, 24.676], [1.259, 7.245, 20.804], [9.398, 1.88, 24.304], [1.56, 7.131, 23.202], [9.398, 8.879, 24.306], [7.458, 3.047, 16.761], [6.609, 3.596, 21.124], [1.326, 0.023, 20.974], [6.346, 8.734, 19.127], [5.441, 7.134, 24.682], [7.781, 7.208, 19.263], [8.253, 0.13, 24.732], [5.481, 5.212, 20.609], [2.673, 1.881, 22.92], [10.426, 5.515, 20.584], [3.894, 5.589, 19.342], [3.553, 8.502, 19.654], [0.194, 7.134, 24.677], [8.253, 3.631, 24.73], [4.145, 8.879, 24.307], [6.81, 7.131, 23.208], [2.016, 7.816, 13.337], [0.146, 5.386, 22.719], [10.422, 1.862, 20.534], [7.921, 1.881, 22.92], [4.063, 0.317, 20.705], [4.087, 3.647, 21.018], [8.097, 3.488, 18.67], [1.561, 3.631, 23.203], [5.165, 9.038, 20.685], [8.252, 7.13, 24.733], [5.441, 0.133, 24.681], [7.922, 5.382, 22.919], [0.117, 3.905, 15.012], [5.304, 1.996, 20.606], [7.924, 8.88, 22.92], [5.442, 3.633, 24.682], [4.145, 5.38, 24.308], [9.558, 1.569, 15.14], [1.4, 5.199, 19.188], [4.146, 1.88, 24.309], [2.774, 0.281, 19.179], [6.262, 7.107, 21.006], [0.146, 8.885, 22.72], [5.395, 5.386, 22.725], [8.04, 3.638, 14.065], [0.193, 3.632, 24.675], [3.0, 3.632, 24.73], [3.986, 10.467, 17.636], [9.292, 0.182, 20.851], [7.825, 0.134, 19.085], [1.297, 3.609, 21.152], [6.81, 0.13, 23.209], [6.694, 0.072, 17.395], [9.141, 1.686, 18.87], [9.327, 10.122, 16.976], [3.001, 0.13, 24.731], [2.505, 6.963, 18.778], [0.146, 1.886, 22.718], [2.674, 8.881, 22.916], [6.571, 0.154, 20.92], [9.397, 5.381, 24.305], [6.809, 3.631, 23.208], [5.394, 1.886, 22.724], [2.639, 3.666, 19.642], [6.93, 5.261, 19.12], [3.0, 7.13, 24.73], [10.388, 8.96, 20.609], [2.673, 5.381, 22.918], [4.807, 10.378, 12.661], [9.503, 6.175, 18.628], [8.965, 3.193, 15.403], [0.493, 9.824, 16.939], [7.282, 7.543, 17.014], [3.461, 7.449, 17.06], [6.846, 5.68, 12.02], [0.86, 8.69, 15.672], [5.788, 10.445, 14.021], [3.014, 6.808, 12.308], [1.331, 2.145, 14.849], [1.162, 9.222, 18.626], [6.609, 2.066, 19.051], [5.323, 8.816, 17.174], [1.503, 1.937, 19.213], [6.857, 6.394, 14.645], [1.389, 0.809, 16.601], [4.012, 2.253, 18.882], [8.936, 8.899, 19.138], [5.363, 9.047, 15.038], [3.49, 7.784, 10.788], [7.577, 10.389, 13.51], [5.45, 1.395, 14.962], [2.205, 6.968, 15.393], [9.102, 7.087, 20.894], [5.462, 1.719, 17.121]]}, "structure_after_r2SCAN": {"cell_angstrom": [10.5, 10.5, 30.0], "elements": "O O Si Si O O O O O Si O O O Si Si Si O O Si O Si O O Si O Si O Si O O O O O O O Si Si O Si O Si Si Si O O O Si Si O Si O O O O Si O O Si O O O O O O Si O O O O O Si O Hf O O O O Hf Hf Hf O O O O O Hf O Hf O Hf O O O O Hf Hf O O Hf O O O Hf Hf Hf O O O O Hf O O Hf O O Hf Hf O O O O O O O O Hf O Hf O O O O Hf O O O Hf Hf O Hf O O Hf O O O Mo Mo O O O O Mo Mo Lu O O Lu O O O O O O O O O Lu O Lu", "tags": "01011100010100111110101100111011011000000010000101000001101110110101001122121222111121212111222212121112122211222112112212211112111212212221121211111111111111111111111111", "positions_angstrom": [[4.548, 9.423, 6.309], [9.837, 3.448, 9.394], [1.286, 8.733, 8.918], [0.312, 2.219, 9.857], [3.289, 3.035, 15.155], [4.591, 9.648, 9.313], [8.358, 1.677, 8.479], [8.595, 7.397, 7.772], [8.01, 4.345, 7.584], [4.63, 7.94, 9.559], [7.079, 8.586, 5.819], [10.027, 1.008, 10.639], [4.397, 6.359, 8.696], [4.321, 5.8, 7.199], [7.267, 6.908, 11.034], [2.564, 2.029, 11.743], [9.179, 9.035, 9.894], [5.355, 4.302, 13.849], [7.978, 7.024, 15.378], [0.946, 1.65, 8.461], [9.366, 7.553, 9.192], [2.76, 8.645, 8.23], [5.902, 1.299, 9.691], [3.777, 3.888, 13.873], [8.089, 6.135, 5.593], [7.242, 4.876, 6.24], [7.641, 8.013, 12.157], [4.342, 0.85, 9.442], [3.518, 3.147, 12.45], [6.336, 0.711, 5.337], [6.121, 7.602, 10.116], [9.768, 3.929, 17.116], [6.229, 2.314, 7.376], [2.245, 5.435, 11.295], [1.116, 6.144, 16.741], [0.662, 1.818, 6.85], [0.393, 9.435, 6.243], [3.767, 2.085, 8.311], [6.037, 2.273, 5.779], [2.039, 2.406, 6.274], [8.977, 3.139, 8.048], [6.831, 1.205, 8.377], [10.189, 9.92, 10.84], [0.237, 0.528, 5.944], [6.647, 10.227, 7.756], [4.456, 2.57, 5.638], [3.451, 2.866, 6.893], [8.507, 8.978, 13.094], [1.895, 8.942, 5.801], [10.141, 5.506, 16.928], [9.952, 2.892, 6.765], [6.951, 3.549, 5.267], [3.434, 4.455, 7.176], [9.718, 8.455, 5.65], [8.378, 7.651, 6.185], [3.419, 1.114, 10.714], [1.454, 2.782, 10.822], [3.227, 8.516, 6.656], [9.873, 9.462, 12.377], [9.188, 5.988, 15.702], [1.836, 1.239, 12.932], [3.613, 6.975, 6.329], [4.806, 6.67, 12.833], [2.933, 5.308, 13.887], [6.135, 9.835, 6.258], [8.584, 6.532, 10.172], [0.512, 7.299, 9.094], [8.651, 8.246, 14.534], [0.296, 9.447, 7.856], [5.799, 5.492, 6.633], [6.023, 5.65, 13.259], [1.204, 9.517, 10.329], [1.655, 0.05, 22.877], [5.49, 8.804, 22.398], [9.459, 3.693, 20.028], [0.287, 0.053, 24.35], [1.35, 7.151, 20.508], [9.492, 1.799, 23.978], [1.654, 7.05, 22.876], [9.492, 8.798, 23.98], [7.512, 3.034, 16.454], [6.7, 3.505, 20.79], [1.418, -0.058, 20.666], [6.429, 8.694, 18.826], [5.535, 7.052, 24.356], [7.84, 7.136, 18.97], [8.347, 0.049, 24.406], [5.564, 5.126, 20.286], [2.767, 1.8, 22.594], [10.487, 5.439, 20.274], [3.97, 5.49, 19.045], [3.64, 8.389, 19.372], [0.288, 7.052, 24.351], [8.347, 3.55, 24.405], [4.239, 8.798, 23.981], [6.904, 7.05, 22.882], [1.944, 7.613, 13.109], [0.24, 5.305, 22.393], [10.483, 1.79, 20.22], [8.015, 1.8, 22.594], [4.136, 0.24, 20.375], [4.175, 3.553, 20.705], [8.143, 3.403, 18.387], [1.654, 3.55, 22.877], [5.245, 8.977, 20.374], [8.346, 7.049, 24.407], [5.535, 0.051, 24.355], [8.016, 5.301, 22.593], [0.176, 3.892, 14.77], [5.382, 1.9, 20.275], [8.018, 8.799, 22.594], [5.536, 3.551, 24.356], [4.239, 5.299, 23.982], [9.622, 1.542, 14.91], [1.468, 5.11, 18.898], [4.24, 1.798, 23.983], [2.82, 0.212, 18.87], [6.344, 7.029, 20.686], [0.24, 8.804, 22.394], [5.489, 5.304, 22.399], [8.103, 3.592, 13.769], [0.287, 3.551, 24.349], [3.094, 3.55, 24.405], [4.041, 10.37, 17.343], [9.383, 0.094, 20.538], [7.884, 0.042, 18.686], [1.384, 3.517, 20.841], [6.904, 0.049, 22.883], [6.722, 0.001, 17.043], [9.184, 1.62, 18.584], [9.352, 10.111, 16.737], [3.095, 0.049, 24.405], [2.575, 6.865, 18.515], [0.24, 1.804, 22.392], [2.768, 8.8, 22.59], [6.65, 0.092, 20.606], [9.491, 5.299, 23.979], [6.903, 3.55, 22.882], [5.488, 1.805, 22.398], [2.718, 3.586, 19.339], [7.004, 5.183, 18.822], [3.094, 7.049, 24.404], [10.448, 8.883, 20.301], [2.767, 5.3, 22.592], [4.861, 10.157, 12.352], [9.576, 6.099, 18.352], [9.012, 3.172, 15.125], [0.506, 9.723, 16.69], [7.318, 7.42, 16.813], [3.512, 7.366, 16.797], [6.844, 5.567, 11.857], [0.832, 8.569, 15.436], [5.777, 10.29, 13.75], [3.04, 6.654, 12.121], [1.368, 2.104, 14.726], [1.209, 9.119, 18.35], [6.65, 1.983, 18.697], [5.34, 8.704, 16.901], [1.553, 1.862, 18.904], [6.877, 6.293, 14.466], [1.476, 0.664, 16.376], [4.056, 2.16, 18.568], [9.005, 8.808, 18.829], [5.37, 8.89, 14.775], [3.51, 7.768, 10.722], [7.585, 10.311, 13.341], [5.372, 1.26, 14.637], [2.245, 6.879, 15.143], [9.185, 7.021, 20.609], [5.446, 1.646, 16.779]]}, "run_times": ["melt and quench of 2 cells with the learned potential PET-MAD, 64 runs (170 atoms): 2,502 to 6,261 s each on 4 vCPUs (AMD EPYC, Intel Xeon).", "r²SCAN relaxation, 128 runs (170 atoms): 121 to 1,230 s each on 16 vCPUs (AMD EPYC, Intel Xeon).", "HSE06 single point, 4 runs (170 atoms): 420 to 879 s each on 16 vCPUs (AMD EPYC)."]}